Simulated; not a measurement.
{"formula": "Ag3RuBr7", "space_group": "Cm", "property": "orbital make-up of the electronic states", "method": {"name": "r²SCAN+rVV10, with Löwdin's projections of the states", "program": "our DFT code", "known_error": "In our tests on 61 crystals, our DFT code and VASP agreed within 0.05 eV on a centre and 1 point on a share nine times in ten, but another choice of orbitals often changes a share by 10 to 60% of itself, and typically moves a centre by 0.1 eV, or by 0.3 for an early metal's d and 0.7 for a metal's p."}, "notes": ["Our DFT code projects the states on free atoms' orbitals, made orthogonal by Löwdin's method, and our own script averages over energy, so counts and shares are approximate.", "A shell's centre is the mean energy of the middle 80% of its filled states, over all its element's atoms, and its marks are the means around their 10% and 90% points. Its count includes its share of the bonds, so a formally empty shell has one too.", "Energies are from the Fermi level, and states are counted down to −12 eV, or −17 for Br 4p. A shell may have gaps between its marks, so its centre is a mean and needn't be a level. Weight in a distant band can pull a mark far out, and the centre too.", "Densities of states are of both spins, and are converged to about 5%, except beside narrow peaks and in dips. Those at the Fermi level are averaged over about 0.1 eV, so beside a steep edge they take in its tail.", "The rest of the states lies in shells that aren't named, such as most elements' outer s, or in no orbital, as between the atoms. Most metals' empty p shells aren't projected on, so their neighbours' counts and shares take in part of that weight.", "These states are calculated without spin–orbit coupling, which would split Br 4p.", "The remaining notes are on the crystal's structure and ground state.", "Without a U, r²SCAN+rVV10 can turn an insulating oxide or halide with moments into a metal.", "r²SCAN+rVV10 can give a metal moments that are too large, or that the real one lacks, and can choose the wrong order."], "caution": "The crystal's structure or ground state is in some doubt; see the notes after the results.", "structure": {"cell": {"a": 8.777, "b": 10.257, "c": 6.637, "beta": 104.59}, "sites": [["Ag", "2a", 0, 0, 0], ["Ag", "4b", 0.0146, 0.2607, 0.6132], ["Ru", "2a", 0.4761, 0, 0.0852], ["Br", "2a", 0.27, 0, 0.285], ["Br", "2a", 0.6762, 0, 0.8721], ["Br", "2a", 0.9682, 0, 0.584], ["Br", "4b", 0.1292, 0.3256, 0.3006], ["Br", "4b", 0.3286, 0.1751, 0.8544]], "relaxed_in": "r²SCAN+rVV10", "starting_structure": "a calculated one from the Alexandria database"}, "values": {"filled_shells": {"Ag 4d": {"electrons_per_atom": 9.9, "centre_eV": -2.63, "lower_mark_eV": -4.0, "upper_mark_eV": -1.2}, "Ru 4d": {"electrons_per_atom": 6.6, "centre_eV": -2.99, "lower_mark_eV": -5.0, "upper_mark_eV": -0.6}, "Br 4p": {"electrons_per_atom": 5.3, "centre_eV": -2.74, "lower_mark_eV": -4.8, "upper_mark_eV": -0.7}}, "states_at_the_fermi_level_per_eV_per_atom": 0.11, "mean_states_per_eV_per_atom_in_ranges_from_the_fermi_level": {"−1.5 to 0 eV": 1.04, "−0.3 to 0 eV": 0.53, "0 to 0.3 eV": 0.23, "0 to 1.5 eV": 0.14}, "shares_at_the_fermi_level_percent": {"Br 4p": 45, "Ru 4d": 36, "Ag 4d": 16, "the rest": 3}, "states_at_the_fermi_level_per_eV_per_atom_of_its_element": {"Ag 4d": 0.067, "Ru 4d": 0.43, "Br 4p": 0.078}}, "ground_state": {"method": "r²SCAN+rVV10", "program": "our DFT code", "energy_above_hull_meV_per_atom": 59, "magnetic_order": "ferromagnetic", "kind_of_order_is_decided_in_this_method": false}, "notes_on_the_results": {"notes": ["Within 1.5 eV of the Fermi level the density of states, per eV and atom and averaged over about 0.1 eV, is highest (1.41) at −1.10 eV. Unaveraged, it is under 0.002, as in a gap or a very light band, from about +0.57 to +1.27 eV.", "The remaining notes are on the crystal's structure and ground state.", "The crystal's relaxation moved far from the starting structure.", "The magnetic order is undecided, since the lowest states are too close to rank with confidence.", "The ground state leaves out spin–orbit coupling, which is strong on Ru, and can change or remove the moments, and with them the order and any gap."]}, "run_times": {"this_property": ["Our DFT code, r²SCAN+rVV10 single point with density of states (11 atoms, 6×6×6 k-mesh, 10×10×10 k-mesh for the density of states, spin-polarised): 3.6 min on 16 vCPUs (Intel Xeon)."]}}